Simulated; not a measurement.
{"formula": "C2H6N4NaO4P", "space_group": "C2/c", "property": "infrared spectrum", "method": {"name": "r²SCAN+rVV10, from the harmonic vibrations at Γ and the Born charges, with the response to a field in r²SCAN", "program": "dft", "known_error": "In our tests of r²SCAN on 200 measured infrared and Raman lines of 41 crystals, half of the frequencies were within 1.6% and nine in ten within 7%, soft ones worst, but no intensity was compared with a measurement."}, "notes": ["By symmetry, the optical modes are 25Ag + 26Bg, seen in Raman spectra alone; and 27Au + 27Bu, seen in infrared spectra alone.", "Only a few kinds of bond are examined in naming a mode's motion, so it may also stretch others.", "The lines are at their harmonic, transverse frequencies. Stability away from Γ wasn't calculated. Intensities are areas, averaged over directions and for a mole of the formula as it's written. A relative one has the largest as 100, and is null where symmetry forbids the line. Brackets give the direction of the field that is absorbed. Only the main shares of the kinetic energy are given.", "Harmonic stretches of bonds to H lie several per cent above the real ones.", "The remaining notes are on the crystal's structure and ground state.", "The gap in r²SCAN+rVV10 is typically 20 to 30% too narrow, by our tests."], "caution": "Some of these results are doubtful; see the notes after them.", "values": {"infrared_active_lines": 54, "strongest_line_cm-1": 1449, "its_intensity_km_per_mol": 995, "total_intensity_km_per_mol": 10610, "highest_polar_longitudinal_frequency_cm-1": 3562, "lines": [{"frequency_cm-1": 37, "symmetry": "Bg", "relative_intensity": null, "raman_active": true, "kinetic_energy": "O 47%, N 26%", "motion": "turns C₂H₆PO₄N₄ groups"}, {"frequency_cm-1": 40, "symmetry": "Bu (⊥ b)", "relative_intensity": 3, "raman_active": false, "kinetic_energy": "O 47%, N 33%", "motion": "turns C₂H₆PO₄N₄ groups"}, {"frequency_cm-1": 89, "symmetry": "Bu (⊥ b)", "relative_intensity": 0, "raman_active": false, "kinetic_energy": "O 44%, N 25%"}, {"frequency_cm-1": 92, "symmetry": "Bg", "relative_intensity": null, "raman_active": true, "kinetic_energy": "N 42%, O 31%"}, {"frequency_cm-1": 99, "symmetry": "Au (∥ b)", "relative_intensity": 0, "raman_active": false, "kinetic_energy": "N 75%", "motion": "bends C₂H₆PO₄N₄ groups"}, {"frequency_cm-1": 113, "symmetry": "Bu (⊥ b)", "relative_intensity": 0, "raman_active": false, "kinetic_energy": "N 67%", "motion": "turns C₂H₆PO₄N₄ groups"}, {"frequency_cm-1": 116, "symmetry": "Ag", "relative_intensity": null, "raman_active": true, "kinetic_energy": "O 43%, N 34%"}, {"frequency_cm-1": 117, "symmetry": "Bg", "relative_intensity": null, "raman_active": true, "kinetic_energy": "N 33%, O 31%, P 22%", "motion": "shifts C₂H₆PO₄N₄ groups"}, {"frequency_cm-1": 122, "symmetry": "Ag", "relative_intensity": null, "raman_active": true, "kinetic_energy": "N 41%, O 31%"}, {"frequency_cm-1": 132, "symmetry": "Bg", "relative_intensity": null, "raman_active": true, "kinetic_energy": "N 76%", "motion": "bends C₂H₆PO₄N₄ groups"}, {"frequency_cm-1": 134, "symmetry": "Ag", "relative_intensity": null, "raman_active": true, "kinetic_energy": "N 55%, O 22%"}, {"frequency_cm-1": 152, "symmetry": "Au (∥ b)", "relative_intensity": 0, "raman_active": false, "kinetic_energy": "O 49%, N 25%, C 16%", "motion": "turns C₂H₆PO₄N₄ groups"}, {"frequency_cm-1": 154, "symmetry": "Bu (⊥ b)", "relative_intensity": 0, "raman_active": false, "kinetic_energy": "Na 37%, O 28%, N 28%"}, {"frequency_cm-1": 154, "symmetry": "Ag", "relative_intensity": null, "raman_active": true, "kinetic_energy": "O 67%, N 19%", "motion": "bends C₂H₆PO₄N₄ groups"}, {"frequency_cm-1": 158, "symmetry": "Bg", "relative_intensity": null, "raman_active": true, "kinetic_energy": "O 46%, N 35%"}, {"frequency_cm-1": 174, "symmetry": "Au (∥ b)", "relative_intensity": 2, "raman_active": false, "kinetic_energy": "O 53%, Na 33%", "motion": "bends C₂H₆PO₄N₄ groups"}, {"frequency_cm-1": 175, "symmetry": "Bu (⊥ b)", "relative_intensity": 1, "raman_active": false, "kinetic_energy": "Na 60%, O 21%"}, {"frequency_cm-1": 191, "symmetry": "Bg", "relative_intensity": null, "raman_active": true, "kinetic_energy": "O 69%, N 24%", "motion": "bends C₂H₆PO₄N₄ groups"}, {"frequency_cm-1": 196, "symmetry": "Au (∥ b)", "relative_intensity": 1, "raman_active": false, "kinetic_energy": "Na 77%"}, {"frequency_cm-1": 211, "symmetry": "Bu (⊥ b)", "relative_intensity": 4, "raman_active": false, "kinetic_energy": "Na 71%"}, {"frequency_cm-1": 231, "symmetry": "Au (∥ b)", "relative_intensity": 0, "raman_active": false, "kinetic_energy": "Na 79%"}, {"frequency_cm-1": 233, "symmetry": "Ag", "relative_intensity": null, "raman_active": true, "kinetic_energy": "O 61%, N 27%", "motion": "bends C₂H₆PO₄N₄ groups"}, {"frequency_cm-1": 238, "symmetry": "Bu (⊥ b)", "relative_intensity": 17, "raman_active": false, "kinetic_energy": "Na 64%, O 29%"}, {"frequency_cm-1": 242, "symmetry": "Au (∥ b)", "relative_intensity": 1, "raman_active": false, "kinetic_energy": "O 45%, N 41%", "motion": "bends C₂H₆PO₄N₄ groups"}, {"frequency_cm-1": 251, "symmetry": "Au (∥ b)", "relative_intensity": 2, "raman_active": false, "kinetic_energy": "Na 76%"}, {"frequency_cm-1": 262, "symmetry": "Bg", "relative_intensity": null, "raman_active": true, "kinetic_energy": "O 58%, N 31%", "motion": "bends C₂H₆PO₄N₄ groups"}, {"frequency_cm-1": 286, "symmetry": "Bu (⊥ b)", "relative_intensity": 6, "raman_active": false, "kinetic_energy": "O 40%, N 29%, Na 22%", "motion": "bends C₂H₆PO₄N₄ groups"}, {"frequency_cm-1": 307, "symmetry": "Ag", "relative_intensity": null, "raman_active": true, "kinetic_energy": "N 49%, O 35%", "motion": "bends C₂H₆PO₄N₄ groups"}, {"frequency_cm-1": 323, "symmetry": "Au (∥ b)", "relative_intensity": 2, "raman_active": false, "kinetic_energy": "O 52%, N 35%", "motion": "bends C₂H₆PO₄N₄ groups"}, {"frequency_cm-1": 362, "symmetry": "Ag", "relative_intensity": null, "raman_active": true, "kinetic_energy": "N 52%, O 31%", "motion": "bends C₂H₆PO₄N₄ groups"}, {"frequency_cm-1": 366, "symmetry": "Au (∥ b)", "relative_intensity": 3, "raman_active": false, "kinetic_energy": "N 50%, O 30%", "motion": "bends C₂H₆PO₄N₄ groups"}, {"frequency_cm-1": 391, "symmetry": "Bu (⊥ b)", "relative_intensity": 7, "raman_active": false, "kinetic_energy": "O 67%", "motion": "bends C₂H₆PO₄N₄ groups"}, {"frequency_cm-1": 391, "symmetry": "Bg", "relative_intensity": null, "raman_active": true, "kinetic_energy": "O 66%", "motion": "bends C₂H₆PO₄N₄ groups"}, {"frequency_cm-1": 416, "symmetry": "Bg", "relative_intensity": null, "raman_active": true, "kinetic_energy": "O 46%, N 24%", "motion": "bends C₂H₆PO₄N₄ groups"}, {"frequency_cm-1": 416, "symmetry": "Bu (⊥ b)", "relative_intensity": 7, "raman_active": false, "kinetic_energy": "O 37%, N 24%, P 15%", "motion": "bends C₂H₆PO₄N₄ groups"}, {"frequency_cm-1": 421, "symmetry": "Ag", "relative_intensity": null, "raman_active": true, "kinetic_energy": "O 67%, N 16%", "motion": "bends C₂H₆PO₄N₄ groups"}, {"frequency_cm-1": 422, "symmetry": "Au (∥ b)", "relative_intensity": 0, "raman_active": false, "kinetic_energy": "O 64%", "motion": "bends C₂H₆PO₄N₄ groups"}, {"frequency_cm-1": 482, "symmetry": "Bu (⊥ b)", "relative_intensity": 38, "raman_active": false, "kinetic_energy": "H 77%", "motion": "bends C₂H₆PO₄N₄ groups"}, {"frequency_cm-1": 496, "symmetry": "Ag", "relative_intensity": null, "raman_active": true, "kinetic_energy": "H 59%, O 19%", "motion": "bends C₂H₆PO₄N₄ groups"}, {"frequency_cm-1": 505, "symmetry": "Au (∥ b)", "relative_intensity": 41, "raman_active": false, "kinetic_energy": "H 67%", "motion": "bends C₂H₆PO₄N₄ groups"}, {"frequency_cm-1": 519, "symmetry": "Bu (⊥ b)", "relative_intensity": 63, "raman_active": false, "kinetic_energy": "H 86%", "motion": "bends C₂H₆PO₄N₄ groups"}, {"frequency_cm-1": 537, "symmetry": "Ag", "relative_intensity": null, "raman_active": true, "kinetic_energy": "O 42%, P 25%, H 20%", "motion": "bends C₂H₆PO₄N₄ groups"}, {"frequency_cm-1": 538, "symmetry": "Au (∥ b)", "relative_intensity": 2, "raman_active": false, "kinetic_energy": "O 46%, P 29%, H 17%", "motion": "bends C₂H₆PO₄N₄ groups"}, {"frequency_cm-1": 540, "symmetry": "Bg", "relative_intensity": null, "raman_active": true, "kinetic_energy": "H 44%, P 30%, O 19%", "motion": "bends C₂H₆PO₄N₄ groups"}, {"frequency_cm-1": 563, "symmetry": "Bu (⊥ b)", "relative_intensity": 19, "raman_active": false, "kinetic_energy": "O 36%, P 36%", "motion": "bends C₂H₆PO₄N₄ groups"}, {"frequency_cm-1": 565, "symmetry": "Bg", "relative_intensity": null, "raman_active": true, "kinetic_energy": "H 84%", "motion": "bends C₂H₆PO₄N₄ groups"}, {"frequency_cm-1": 598, "symmetry": "Au (∥ b)", "relative_intensity": 5, "raman_active": false, "kinetic_energy": "H 56%, N 20%", "motion": "bends C₂H₆PO₄N₄ groups"}, {"frequency_cm-1": 598, "symmetry": "Ag", "relative_intensity": null, "raman_active": true, "kinetic_energy": "H 30%, N 28%, O 26%", "motion": "bends C₂H₆PO₄N₄ groups"}, {"frequency_cm-1": 605, "symmetry": "Bg", "relative_intensity": null, "raman_active": true, "kinetic_energy": "H 51%, O 23%, N 18%", "motion": "bends C₂H₆PO₄N₄ groups"}, {"frequency_cm-1": 617, "symmetry": "Bu (⊥ b)", "relative_intensity": 10, "raman_active": false, "kinetic_energy": "O 25%, N 24%, H 22%", "motion": "bends C₂H₆PO₄N₄ groups"}, {"frequency_cm-1": 618, "symmetry": "Bg", "relative_intensity": null, "raman_active": true, "kinetic_energy": "O 24%, H 24%, N 24%", "motion": "bends C₂H₆PO₄N₄ groups"}, {"frequency_cm-1": 621, "symmetry": "Au (∥ b)", "relative_intensity": 41, "raman_active": false, "kinetic_energy": "H 52%, N 21%, O 16%", "motion": "bends C₂H₆PO₄N₄ groups"}, {"frequency_cm-1": 659, "symmetry": "Ag", "relative_intensity": null, "raman_active": true, "kinetic_energy": "H 85%", "motion": "bends C₂H₆PO₄N₄ groups"}, {"frequency_cm-1": 736, "symmetry": "Bu (⊥ b)", "relative_intensity": 3, "raman_active": false, "kinetic_energy": "H 46%, C 39%", "motion": "bends C₂H₆PO₄N₄ groups"}, {"frequency_cm-1": 739, "symmetry": "Ag", "relative_intensity": null, "raman_active": true, "kinetic_energy": "H 56%, C 30%", "motion": "bends C₂H₆PO₄N₄ groups"}, {"frequency_cm-1": 747, "symmetry": "Bg", "relative_intensity": null, "raman_active": true, "kinetic_energy": "H 84%", "motion": "bends C₂H₆PO₄N₄ groups"}, {"frequency_cm-1": 754, "symmetry": "Au (∥ b)", "relative_intensity": 4, "raman_active": false, "kinetic_energy": "H 93%", "motion": "bends C₂H₆PO₄N₄ groups"}, {"frequency_cm-1": 777, "symmetry": "Bg", "relative_intensity": null, "raman_active": true, "kinetic_energy": "C 67%", "motion": "bends C₂H₆PO₄N₄ groups"}, {"frequency_cm-1": 784, "symmetry": "Au (∥ b)", "relative_intensity": 2, "raman_active": false, "kinetic_energy": "C 68%", "motion": "bends C₂H₆PO₄N₄ groups"}, {"frequency_cm-1": 806, "symmetry": "Ag", "relative_intensity": null, "raman_active": true, "kinetic_energy": "C 42%, H 40%", "motion": "bends C₂H₆PO₄N₄ groups"}, {"frequency_cm-1": 808, "symmetry": "Bu (⊥ b)", "relative_intensity": 4, "raman_active": false, "kinetic_energy": "H 48%, C 38%", "motion": "bends C₂H₆PO₄N₄ groups"}, {"frequency_cm-1": 835, "symmetry": "Au (∥ b)", "relative_intensity": 0, "raman_active": false, "kinetic_energy": "N 67%", "motion": "stretches P–N symmetrically"}, {"frequency_cm-1": 839, "symmetry": "Ag", "relative_intensity": null, "raman_active": true, "kinetic_energy": "N 68%", "motion": "stretches P–N symmetrically"}, {"frequency_cm-1": 866, "symmetry": "Bu (⊥ b)", "relative_intensity": 18, "raman_active": false, "kinetic_energy": "N 61%, P 17%", "motion": "stretches P–N antisymmetrically"}, {"frequency_cm-1": 874, "symmetry": "Bg", "relative_intensity": null, "raman_active": true, "kinetic_energy": "N 60%, P 17%", "motion": "stretches P–N antisymmetrically"}, {"frequency_cm-1": 1044, "symmetry": "Bg", "relative_intensity": null, "raman_active": true, "kinetic_energy": "N 64%, H 22%", "motion": "stretches C–N symmetrically"}, {"frequency_cm-1": 1050, "symmetry": "Bu (⊥ b)", "relative_intensity": 13, "raman_active": false, "kinetic_energy": "N 62%, H 22%", "motion": "stretches C–N symmetrically"}, {"frequency_cm-1": 1053, "symmetry": "Au (∥ b)", "relative_intensity": 8, "raman_active": false, "kinetic_energy": "N 63%, H 23%", "motion": "stretches C–N symmetrically"}, {"frequency_cm-1": 1058, "symmetry": "Ag", "relative_intensity": null, "raman_active": true, "kinetic_energy": "N 61%, H 20%, O 17%", "motion": "stretches C–N symmetrically"}, {"frequency_cm-1": 1075, "symmetry": "Ag", "relative_intensity": null, "raman_active": true, "kinetic_energy": "O 69%, P 23%", "motion": "stretches P–O symmetrically"}, {"frequency_cm-1": 1078, "symmetry": "Au (∥ b)", "relative_intensity": 37, "raman_active": false, "kinetic_energy": "O 74%, P 21%", "motion": "stretches P–O symmetrically"}, {"frequency_cm-1": 1153, "symmetry": "Bg", "relative_intensity": null, "raman_active": true, "kinetic_energy": "H 55%, N 21%, O 20%", "motion": "bends C₂H₆PO₄N₄ groups"}, {"frequency_cm-1": 1153, "symmetry": "Bu (⊥ b)", "relative_intensity": 3, "raman_active": false, "kinetic_energy": "H 56%, N 23%, O 17%", "motion": "bends C₂H₆PO₄N₄ groups"}, {"frequency_cm-1": 1183, "symmetry": "Au (∥ b)", "relative_intensity": 0, "raman_active": false, "kinetic_energy": "H 60%, N 22%, O 15%", "motion": "bends C₂H₆PO₄N₄ groups"}, {"frequency_cm-1": 1184, "symmetry": "Ag", "relative_intensity": null, "raman_active": true, "kinetic_energy": "H 60%, N 22%, O 15%", "motion": "bends C₂H₆PO₄N₄ groups"}, {"frequency_cm-1": 1261, "symmetry": "Bu (⊥ b)", "relative_intensity": 37, "raman_active": false, "kinetic_energy": "O 50%, P 38%", "motion": "stretches P–O antisymmetrically"}, {"frequency_cm-1": 1267, "symmetry": "Bg", "relative_intensity": null, "raman_active": true, "kinetic_energy": "O 50%, P 40%", "motion": "stretches P–O antisymmetrically"}, {"frequency_cm-1": 1374, "symmetry": "Au (∥ b)", "relative_intensity": 0, "raman_active": false, "kinetic_energy": "H 62%, N 23%", "motion": "bends C₂H₆PO₄N₄ groups"}, {"frequency_cm-1": 1378, "symmetry": "Ag", "relative_intensity": null, "raman_active": true, "kinetic_energy": "H 63%, N 20%", "motion": "bends C₂H₆PO₄N₄ groups"}, {"frequency_cm-1": 1395, "symmetry": "Bg", "relative_intensity": null, "raman_active": true, "kinetic_energy": "H 66%, N 18%", "motion": "bends C₂H₆PO₄N₄ groups"}, {"frequency_cm-1": 1396, "symmetry": "Bu (⊥ b)", "relative_intensity": 52, "raman_active": false, "kinetic_energy": "H 58%, N 20%", "motion": "bends C₂H₆PO₄N₄ groups"}, {"frequency_cm-1": 1449, "symmetry": "Bu (⊥ b)", "relative_intensity": 100, "raman_active": false, "kinetic_energy": "C 60%, H 25%", "motion": "stretches C–N antisymmetrically"}, {"frequency_cm-1": 1465, "symmetry": "Ag", "relative_intensity": null, "raman_active": true, "kinetic_energy": "C 54%, H 34%", "motion": "stretches C–N antisymmetrically"}, {"frequency_cm-1": 1470, "symmetry": "Bg", "relative_intensity": null, "raman_active": true, "kinetic_energy": "C 62%, N 19%", "motion": "stretches C–N antisymmetrically"}, {"frequency_cm-1": 1479, "symmetry": "Au (∥ b)", "relative_intensity": 10, "raman_active": false, "kinetic_energy": "C 52%, H 36%"}, {"frequency_cm-1": 1559, "symmetry": "Bu (⊥ b)", "relative_intensity": 61, "raman_active": false, "kinetic_energy": "H 55%, C 27%", "motion": "bends C₂H₆PO₄N₄ groups"}, {"frequency_cm-1": 1580, "symmetry": "Bg", "relative_intensity": null, "raman_active": true, "kinetic_energy": "H 76%", "motion": "bends C₂H₆PO₄N₄ groups"}, {"frequency_cm-1": 1588, "symmetry": "Ag", "relative_intensity": null, "raman_active": true, "kinetic_energy": "H 53%, C 28%", "motion": "bends C₂H₆PO₄N₄ groups"}, {"frequency_cm-1": 1615, "symmetry": "Au (∥ b)", "relative_intensity": 31, "raman_active": false, "kinetic_energy": "H 58%, C 23%", "motion": "bends C₂H₆PO₄N₄ groups"}, {"frequency_cm-1": 1666, "symmetry": "Bg", "relative_intensity": null, "raman_active": true, "kinetic_energy": "C 57%, H 18%", "motion": "stretches C–O"}, {"frequency_cm-1": 1670, "symmetry": "Bu (⊥ b)", "relative_intensity": 78, "raman_active": false, "kinetic_energy": "C 42%, H 34%"}, {"frequency_cm-1": 1683, "symmetry": "Au (∥ b)", "relative_intensity": 67, "raman_active": false, "kinetic_energy": "C 54%, H 20%", "motion": "stretches C–O"}, {"frequency_cm-1": 1700, "symmetry": "Ag", "relative_intensity": null, "raman_active": true, "kinetic_energy": "C 46%, H 29%"}, {"frequency_cm-1": 3407, "symmetry": "Bu (⊥ b)", "relative_intensity": 47, "raman_active": false, "kinetic_energy": "H 96%", "motion": "stretches N–H symmetrically"}, {"frequency_cm-1": 3413, "symmetry": "Ag", "relative_intensity": null, "raman_active": true, "kinetic_energy": "H 96%", "motion": "stretches N–H symmetrically"}, {"frequency_cm-1": 3423, "symmetry": "Bg", "relative_intensity": null, "raman_active": true, "kinetic_energy": "H 96%", "motion": "stretches N–H symmetrically"}, {"frequency_cm-1": 3428, "symmetry": "Au (∥ b)", "relative_intensity": 0, "raman_active": false, "kinetic_energy": "H 96%", "motion": "stretches N–H symmetrically"}, {"frequency_cm-1": 3510, "symmetry": "Ag", "relative_intensity": null, "raman_active": true, "kinetic_energy": "H 93%", "motion": "stretches N–H"}, {"frequency_cm-1": 3511, "symmetry": "Bg", "relative_intensity": null, "raman_active": true, "kinetic_energy": "H 93%", "motion": "stretches N–H"}, {"frequency_cm-1": 3511, "symmetry": "Bu (⊥ b)", "relative_intensity": 55, "raman_active": false, "kinetic_energy": "H 93%", "motion": "stretches N–H"}, {"frequency_cm-1": 3516, "symmetry": "Au (∥ b)", "relative_intensity": 4, "raman_active": false, "kinetic_energy": "H 93%", "motion": "stretches N–H"}, {"frequency_cm-1": 3538, "symmetry": "Bu (⊥ b)", "relative_intensity": 81, "raman_active": false, "kinetic_energy": "H 90%", "motion": "stretches N–H antisymmetrically"}, {"frequency_cm-1": 3539, "symmetry": "Bg", "relative_intensity": null, "raman_active": true, "kinetic_energy": "H 90%", "motion": "stretches N–H antisymmetrically"}, {"frequency_cm-1": 3542, "symmetry": "Ag", "relative_intensity": null, "raman_active": true, "kinetic_energy": "H 90%", "motion": "stretches N–H antisymmetrically"}, {"frequency_cm-1": 3548, "symmetry": "Au (∥ b)", "relative_intensity": 73, "raman_active": false, "kinetic_energy": "H 90%", "motion": "stretches N–H antisymmetrically"}]}, "structure": {"cell": {"a": 8.87, "b": 11.625, "c": 6.766, "beta": 103.74}, "sites": [["Na", "4a", 0, 0, 0], ["C", "8f", 0.2068, 0.403, 0.1336], ["P", "4e", 0, 0.2545, 0.25], ["O", "8f", 0.0204, 0.1937, 0.4485], ["O", "8f", 0.1949, 0.0183, 0.816], ["N", "8f", 0.1457, 0.3758, 0.9388], ["N", "8f", 0.1562, 0.3427, 0.2796], ["H", "8f", 0.0852, 0.3012, 0.9098], ["H", "8f", 0.1931, 0.4138, 0.8329], ["H", "8f", 0.2187, 0.3598, 0.4227]], "relaxed_in": "r²SCAN+rVV10", "starting_structure": "a calculated one from the Materials Project"}, "ground_state": {"method": "r²SCAN+rVV10", "program": "dft", "energy_above_hull_meV_per_atom": 38, "magnetic_order": "none"}, "notes_on_the_results": {"notes": ["The second strongest line, at 3538 cm⁻¹, is 81% as strong as the strongest, so a small error could make them change places.", "The Born charges, as means over directions and each element's atoms, are 1.19 for Na, 1.90 for C, 3.02 for P, −1.41 for O, −1.23 for N and 0.42 for H. A line's dipole needn't follow from the mean Born charges, since their principal values run from 0.33 to 2.80 for C, from −2.27 to −0.74 for O, from −2.39 to −0.61 for N and from 0.13 to 0.84 for H.", "The polar mode at 40 cm⁻¹ is so soft that a small error in the forces would move it far.", "The lowest vibration at Γ, at 37 cm⁻¹, is too near zero to tell whether the crystal would distort."]}, "run_times": {"this_property": ["r²SCAN+rVV10 finite-difference Γ-point phonons with their ground state (36 atoms, 30 k-points): 3.6 min on 16 vCPUs (AMD EPYC).", "r²SCAN DFPT permittivity and Born charges with their ground state (36 atoms, 30 k-points, further k-points of its own for the field's response): 18 s on 16 vCPUs (AMD EPYC).", "Together these used 63 vCPU-minutes."]}}